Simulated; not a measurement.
{"formula": "MnP4", "space_group": "Cc", "property": "point defect", "of": {"defect": "O on P's site", "site": ["P", "4a", 0.1951, 0.2467, 0.4405]}, "method": {"name": "HSE06 supercell at one k-point, with the atoms held where r²SCAN left them after a search in PBEsol, and corrected for its size", "program": "VASP 6.6.1, with our DFT code for the band gap and the permittivities, and pydefect 0.10.1 for the correction", "known_error": "Twenty donors' levels were 0.13 eV from measured ones on average, but the eight deeper than 0.1 eV were 0.3 off and the worst 1.2."}, "caution": "Some of these results are doubtful; see the notes after them.", "structure": {"cell": {"a": 5.096, "b": 10.503, "c": 10.859, "beta": 93.82}, "sites": [["Mn", "4a", 0, 0.1, 0], ["Mn", "4a", 0.2184, 0.2278, 0.2217], ["P", "4a", 0.0186, 0.1156, 0.7875], ["P", "4a", 0.0303, 0.4183, 0.7624], ["P", "4a", 0.1873, 0.4498, 0.9573], ["P", "4a", 0.1951, 0.2467, 0.4405], ["P", "4a", 0.2885, 0.0555, 0.5215], ["P", "4a", 0.3033, 0.2533, 0.021], ["P", "4a", 0.4135, 0.1199, 0.7113], ["P", "4a", 0.425, 0.4276, 0.6966]], "relaxed_in": "r²SCAN", "starting_structure": "a calculated one from the Materials Project"}, "values": {"host_band_gap_eV": 1.72, "stable_charges": null, "transition_levels": null}, "ground_state": {"method": "r²SCAN", "program": "our DFT code", "energy_above_hull_meV_per_atom": 0, "magnetic_order": "none"}, "notes_on_the_results": {"notes": ["Charges from +1 to −1 were calculated, in a supercell of 80 atoms whose images lie 10.2 Å apart. There, at one mean-value k-point, away from Γ, VASP relaxed 13 defect structures with PBEsol, and then, with r²SCAN, the best at each charge that the defect held. A relaxation stops, often at its first step in the second functional, once it is predicted to gain under 4 meV more in the first or 8 meV in the second, and that gain is counted. One that runs out of steps may have up to 50 meV left. The size correction (after Kumagai and Oba) uses a static permittivity of 20 to 23 by axis. Of three sites it is on the one that is lowest at a charge of +1, by 0.01 and 0.13 eV in PBEsol. Its other charges were started only there, and on another site its levels may differ. Of the eight sites that P has, only three were calculated.", "VASP then ran HSE06 on three of the defect's structures and on the perfect cell, with the atoms held. Those are the states that were stable in r²SCAN or might become so, and the hybrid hasn't tested any other charge. The valence-band top is the perfect cell's highest level, moved by r²SCAN's step from its k-point to the true top, and the gap of 1.7 eV is HSE06's by our DFT code.", "The defect seems to be neutral at every Fermi level, with no level found in the gap. No positive state was found to be stable in the gap (though the crossing (+1/0) lies only 0.48 eV inside the valence band). No negative state was found to be stable in the gap.", "Counting from the valence-band top, the study from r²SCAN's energies, in the same gap, has (+1/0) at 0.59 eV; (0/−1) at 1.31 eV.", "At a charge of 0, with one unpaired electron, it has 2 P at 1.74 Å, where P had 2 P at 2.23 Å and 2 Mn at 2.30 to 2.39 Å (of which 2 Mn are now 2.73 to 3.14 Å away), and lies 0.7 Å off the site.", "At a charge of 0, HSE06 leaves a force of 1.1 eV/Å, net of any in the perfect cell, on an atom, so that state might gain up to some tenths of an eV by relaxing.", "At a charge of 0 the host's own atoms have taken moments in the hybrid, which the runs without spin lack. That can make it far too stable, so these levels and energies can't be trusted.", "In our runs such a defect very seldom keeps an odd electron at every Fermi level, so another stable charge and its level may well have been missed. Only the nearest neighbours are listed, so longer bonds may be left out.", "Another form of this crystal is 1 meV per atom lower, so this one may be unstable to a distortion that this supercell can't hold.", "The remaining notes are on the crystal's structure and ground state.", "At its size, the gap in r²SCAN is typically 20 to 40% too narrow, by our tests, and can be under half the real one."]}, "run_times": {"this_property": ["Our DFT code, r²SCAN single point (20 atoms, 40 k-points): 15 s on 4 vCPUs (Intel Xeon 6975P-C).", "Our DFT code, HSE06 single point with band energies (20 atoms, 75 k-points, bands at 4 k-points): 14 min on 16 vCPUs (Intel Xeon).", "Our DFT code, r²SCAN single point with band energies (20 atoms, 75 k-points, bands at 4 k-points): 18 s on 4 vCPUs (Intel Xeon 6975P-C).", "Our DFT code, r²SCAN DFPT Γ-point phonons, permittivity and Born charges with their ground state (20 atoms, 144 k-points, further k-points of its own for the field's response): 8 s on one H100 GPU.", "pydefect, finite-size charge corrections, 15 runs: 2 to 4 s each on 4 vCPUs (AMD EPYC), summing to 44 s.", "Its runs, timed or not, include those on the perfect crystal, and the semilocal search for the defect's structures."]}}